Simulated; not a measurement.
{"formula": "Y5SnBi4", "space_group": "I4/m", "property": "electric field gradients and quadrupole couplings", "method": {"name": "r²SCAN+rVV10", "program": "dft", "known_error": "In our tests on 74 crystals, 83 quadrupole couplings of various elements lay typically 10% from the measured ones, and within 25% four times in five, though small ones can be far off."}, "notes": ["The gradients are for atoms at rest. Vzz is the tensor's principal value of largest size. A coupling is the size of eQVzz/h, for the isotope's tabulated quadrupole moment Q (Stone, IAEA, INDC(NDS)-0833, 2021, and for Bi arXiv:2503.19488). A site's number counts its element's sites in the structure's order. The gradients are calculated with harder PAW data than usual, which can change the gradients at elements other than Bi by about a tenth.", "Spin–orbit coupling is left out, which can move the gradients at and beside Sn and Bi. In our tests it moved some heavy elements' by next to nothing, and Bi's in Bi₂Se₃ by over half."], "caution": "Some of these results are doubtful; see the notes after them.", "structure": {"cell": {"a": 9.922, "c": 6.272}, "sites": [["Y", "2a", 0, 0, 0], ["Y", "8h", 0.2038, 0.4005, 0], ["Sn", "2b", 0, 0, 0.5], ["Bi", "8h", 0.0982, 0.6993, 0]], "relaxed_in": "r²SCAN+rVV10", "starting_structure": "a calculated one from the Alexandria database"}, "values": {"sites": {"Y1": {"Vzz_1e21_V_per_m2": -1.16, "asymmetry": 0.0}, "Y2": {"Vzz_1e21_V_per_m2": -1.01, "asymmetry": 0.31}, "Sn": {"Vzz_1e21_V_per_m2": 2.29, "asymmetry": 0.0}, "Bi": {"Vzz_1e21_V_per_m2": 1.96, "asymmetry": 0.06, "Vzz_axis": "at right angles to c", "isotope": "209Bi", "quadrupole_coupling_size_MHz": 20.0, "highest_NQR_line_MHz": 3.34}}}, "ground_state": {"method": "r²SCAN+rVV10", "program": "dft", "energy_above_hull_meV_per_atom": 47, "magnetic_order": "none"}, "notes_on_the_results": {"notes": ["At Bi, a coarser mesh of k-points changes the gradient by 6%.", "Among the atoms of Bi, Vzz lies along 2 different directions.", "By Löwdin's projections, Bi's p orbital along the axis of Vzz holds 1.31 electrons, and the two across it 1.31 each on average. These counts move charge from anions to cations, so they compare only between sites with like neighbours, and to about 0.03 electron. In our tests an imbalance of under 0.2 electron followed the gradient poorly.", "At Y1, Y2 and Sn, a coarser mesh of k-points may change the gradient by up to a quarter, or by 0.04 × 10²¹ V/m² where it is small.", "The remaining notes are on the crystal's structure and ground state.", "Spin–orbit coupling takes the ground state's density of states at the Fermi level from 0.30 to 0.24 per eV per atom."]}, "run_times": {"this_property": ["r²SCAN+rVV10 single point with electric field gradients, 2 runs (10 atoms, 800 eV cutoff): 46 s (640 k-points) and 71 s (1,296 k-points) on 16 vCPUs (AMD EPYC).", "r²SCAN+rVV10 single point (10 atoms, 320 k-points): 15 s on 16 vCPUs (AMD EPYC).", "Together these used 35 vCPU-minutes."]}}